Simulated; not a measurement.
{"formula": "ZnPt3O6", "space_group": "Cmmm", "property": "electronic permittivity and Born charges", "method": {"name": "HSE06 perturbation theory, with the ions held, on the structure from r²SCAN", "program": "dft", "known_error": "In our tests of HSE06 on 19 crystals without moments, the electronic permittivity was typically 2% from the measured one, and at worst 35% too low."}, "notes": ["The indices and the reflectance, at normal incidence, hold well below the gap and above the vibrations, and the polarisability is by Clausius and Mossotti's relation. A single permittivity is a mean over directions, and the single index and the reflectance follow from the mean electronic permittivity. The principal indices are listed lowest first, and the birefringence is their spread.", "Tensors have x along a and y in the plane of a and b, and a Born tensor is that of the atom at its site's listed position, with a row for each direction of the field. An element's sites are numbered in the structure's order.", "The structure's stability wasn't tested in HSE06.", "The values leave out spin–orbit coupling.", "The remaining notes are on the crystal's structure and ground state.", "The gap of an oxide of Zn, Cd, In or tetravalent Sn in r²SCAN is often half the real one."], "caution": "Some of these results are doubtful; see the notes after them.", "values": {"electronic_permittivity": 8.06, "refractive_index": 2.84, "principal_refractive_indices": [2.675, 2.731, 3.096], "birefringence": 0.421, "reflectance_below_the_gap": 0.23, "electronic_polarisability_Å3_per_formula_unit": 18.8, "electronic_permittivity_tensor": [[7.46, 0, 0], [0, 7.15, 0], [0, 0, 9.58]], "born_charges_e": [{"site": "Zn", "mean": 2.58, "tensor": [[2.08, 0, 0], [0, 3.39, 0], [0, 0, 2.26]]}, {"site": "Pt1", "mean": 0.69, "tensor": [[1.96, 0, 0], [0, 1.37, 0], [0, 0, -1.24]]}, {"site": "Pt2", "mean": 3.17, "tensor": [[2.56, 1.38, 0], [0.8, 1.7, 0], [0, 0, 5.25]]}, {"site": "O1", "mean": -1.75, "tensor": [[-2.97, 0, 0], [0, -1.38, 0], [0, 0, -0.9]]}, {"site": "O2", "mean": -1.53, "tensor": [[-0.81, 0.54, 0], [0.59, -1.35, 0], [0, 0, -2.43]]}]}, "structure": {"cell": {"a": 7.112, "b": 9.937, "c": 3.174}, "sites": [["Zn", "2a", 0, 0, 0], ["Pt", "2b", 0.5, 0, 0], ["Pt", "4f", 0.25, 0.25, 0.5], ["O", "4j", 0, 0.1492, 0.5], ["O", "8p", 0.2109, 0.3722, 0]], "relaxed_in": "r²SCAN", "starting_structure": "a calculated one from the Materials Project"}, "ground_state": {"method": "r²SCAN", "program": "dft", "energy_above_hull_meV_per_atom": 0, "magnetic_order": "none"}, "notes_on_the_results": {"notes": ["Where the gap without exact exchange is narrow or closed, as it is here, HSE06's electronic permittivity can be far off."]}, "run_times": {"this_property": ["HSE06 single point (10 atoms, 72 k-points): 20 s on 16 vCPUs (AMD EPYC).", "HSE06 DFPT permittivity and Born charges with their ground state (10 atoms, 72 k-points, 432-point k-mesh for the field's response in a reduced basis, 16-point k-mesh for the exact exchange in that response): 11 min on 16 vCPUs (AMD EPYC).", "Together these used 3.0 vCPU-hours."]}}